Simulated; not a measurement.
{"formula": "LaPdAuAl2", "space_group": "P4/nmm", "property": "plasma frequency and Fermi velocity", "method": {"name": "r²SCAN", "program": "The DFT code and BoltzTraP2 26.3.1", "known_error": "In our tests on 28 metals, its plasma frequencies missed the measured ones by 13% in the median and were mostly too high, most of all in the magnets Fe and FeSn, at 1.7 and 2.6 times the measured."}, "notes": ["BoltzTraP2 interpolated the bands from 1650 irreducible k-points. The sums over the Fermi surface are at 300 K, without spin–orbit coupling. The plasma frequency is Drude's, unscreened. All electrons are taken to have one mean free path λ, which isn't calculated. Correlations that make electrons heavier are left out."], "values": {"plasma_frequency_eV": 4.68, "rms_fermi_velocity_1e5_m_per_s": 4.98, "resistivity_times_mean_free_path_1e-16_ohm_m2": 11.8, "lowest_plasma_frequency_eV": 3.6, "highest_plasma_frequency_eV": 5.13, "resistivity_times_mean_free_path_along_best_axis_1e-16_ohm_m2": 9.57, "resistivity_times_mean_free_path_along_worst_axis_1e-16_ohm_m2": 22.1}, "structure": {"origin_choice": 2, "cell": {"a": 4.441, "c": 10.317}, "sites": [["La", "2c", 0.25, 0.25, 0.2507], ["Pd", "2c", 0.25, 0.25, 0.623], ["Au", "2a", 0.75, 0.25, 0], ["Al", "2b", 0.75, 0.25, 0.5], ["Al", "2c", 0.25, 0.25, 0.865]], "relaxed_in": "r²SCAN", "starting_structure": "a calculated one from the Open Quantum Materials Database"}, "ground_state": {"method": "r²SCAN", "program": "dft", "energy_above_hull_meV_per_atom": 42, "magnetic_order": "none"}, "notes_on_the_results": {"notes": ["The plasma frequency is 5.13 eV in the ab plane and 3.60 along c, with a root mean square of 4.68. On their own k-mesh, these sums have 0.69 states per eV and atom at the Fermi level.", "The resistivity times λ is 9.57 × 10⁻¹⁶ Ω m² in the ab plane and 22.1 along c, with a harmonic mean of 11.8.", "The remaining notes are on the crystal's structure and ground state.", "The crystal lies 42 meV per atom above another structure of this formula, one from OQMD in space group P4/nmm too but with its atoms arranged differently."]}, "run_times": {"this_property": ["r²SCAN single point with band energies (10 atoms, 256 k-points, bands at 50 k-points): 15 s on 4 vCPUs (AMD EPYC).", "r²SCAN single point with band energies, 9 runs (10 atoms, 256 k-points): from 6 s (bands at 115 k-points) to 23 s (bands at 825 k-points) on 16 vCPUs, summing to 2.1 min.", "BoltzTraP2, band interpolation and Boltzmann transport, 5 runs (10 atoms, 8 bands): from 5 s (50 irreducible k-points) to 20 s (1,650 irreducible k-points) on 4 vCPUs (Intel Xeon), summing to 44 s.", "Together these used 37 vCPU-minutes."]}}